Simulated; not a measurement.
{"defect": "interstitial H", "place": "6.8 Å into the Si from interface 1, the (001) interface of Ge under Si", "stack": "Ge on Si(001)", "series": ["interstitial H in a stack of Ge on Si(001), by its depth at interface 1, the (001) interface of Ge under Si"], "model": "The clean cell has 240 atoms and is 12.2 × 12.2 Å in the plane. It repeats 17 Å of Ge and 16 Å of Si, with no vacuum. The cell is a coherent (001) superlattice of 17 Å of Ge and 16 Å of Si, with Si's r²SCAN lattice constant in the plane (a = 5.444 Å). The Ge is compressed by 4.1%. It was built from the ideal lattices, and r²SCAN relaxed its atoms and its period.", "method": "Plane-wave PAW DFT in our DFT code, with waves that fade out about a cutoff of 510 eV and end at 561, the one k-point (¼, ¼, ¼) and 0.01 eV of Gaussian smearing. The meta-GGA r²SCAN and the screened hybrid HSE06 each relaxed all the atoms, at a fixed lattice. The learned potential PET-MAD, which knows no charge, relaxed 60 starts near this site and proposed 28 forms. Rough neutral single points, and then the relaxed states' orbitals, suggested which charges could be stable with the Fermi level between about -1.0 and 1.1 eV on HSE06's scale below. No charge past ±4 was tried, nor past ±2 in a cell that differs from the clean one only by an O atom or an added H. r²SCAN relaxed the likeliest forms, and some that were built by rule, with the charge +1, 0 or −1. In each charge that it held, it also relaxed any new form among the lowest two that another learned potential found from those forms and 32 or more distortions. That search had two rounds, whose starts and forms are counted together, repeats included. The second had more and other distortions, and handed up to twice as many forms to r²SCAN. HSE06 relaxed the lowest of them and further starts, with the charge +1, 0 or −1. Each charge's lowest state was then solved again, in every functional, with a free spin and a search for lower electronic states. A charge counts only if it stays at the defect. Its periodic images are removed by this study's own solution of Komsa and Pasquarello's model, with a Gaussian charge and a fitted dipole between layers of calculated permittivity, lined up at the far atoms. As a check, HSE06 relaxed each state again in a cell of twice the area, without that search. A layer's band edges are calculated apart, in the same functional on a k-mesh, and lined up by the potential at its inner atoms. They are the bulk material's, and lack a thin layer's confinement, though a monolayer's are those of the lone sheet. A crystal's have r²SCAN's shift from spin–orbit coupling, which nothing else has, and a glass's lie in the tails of its bands. No energy has vibrations or temperature.", "known_errors": "Against 10 measured levels of dangling bonds at Si and SiC under SiO₂, HSE06 was 0.58 eV off on average (28% of the gap). That failed our check, as it did no better between like cases than predicting no change. On Si its +1/0 levels were on average 0.31 eV too low (28%), and its 0/−1 levels 0.13 eV too high (12%). On SiC those of a C adatom over a second-layer C, which may not be the measured centre, were 2.01 eV too high (62%). Against 46 measured levels of main-group defects in bulk crystals, placed in the middle of such stacks' channels, HSE06 gave a value for 43, and was 0.13 eV off on average (7% of the gap). That missed our marks, but beat predicting no change between like cases. Against 24 measured levels of transition metals placed likewise, HSE06 was 0.18 eV off on average (13% of the gap). That passed our check. Against 7 measured valence offsets of heterojunctions, HSE06 was 0.12 eV off on average (23% of their size). That missed our marks, but beat predicting no change between like cases. HSE06's isotropic hyperfine couplings were a median of 22% from 9 measured ones. That missed our marks, but beat predicting no change between like cases. This stack's HSE06 barrier for holes from Ge into Si, as a mean over its interfaces, is 0.19 eV (24%) over the median of 2 laboratories' measurements. A 4×4 k-mesh moved r²SCAN's formation energies of seven defects by up to 0.03 eV (about 1%) in a stack on Si that is 12 Å wide, and a Si vacancy's by 0.18 eV (about 5%) in one of 11 Å. The search for forms had one round unless the method says two, and it can miss a lower one, above all in a glass. After one round, a harder search put some charge over 0.1 eV lower in r²SCAN in 18 of 70 random defects, by 0.55 eV on average (19% of those formation energies) and up to 1.3. After two, a third round did so in 8 of 50 others, by 0.47 eV on average (23% of those formation energies) and up to 1.0. A state with fewer than two unpaired electrons had our DFT code's light search for lower electronic states, and its standard one lowered none of 180 such states. In 139 defects, VASP's r²SCAN levels on the same structures differed by 0.02 eV on average (0.8% of the first layer's HSE06 gap).", "notes": ["In HSE06 the conduction band of Si reaches into the gap of Ge, to 0.16 eV, so a level or a Fermi level over that lies in that band.", "At a level outside the gap of Ge, one of the two charges would in time give its carrier to those bands. It stays at the defect here, since this thin cell's gap is wider or its own atoms hold it."], "conventions": "Edges, levels and orbitals count from each functional's own valence edge of Ge, where that layer comes nearest to the defect. A formation energy has the Fermi level there, and exchanges atoms with H₂ molecules. Atoms keep their numbers in the clean stack. The near atoms' places count from the defect's centre, with z across the layers. Each is at its periodic image nearest that, so a bond may cross the cell's edge. An IAO charge is an atom's charge in our DFT code's intrinsic atomic orbitals. A distortion includes any shift of whole layers against each other, which so small a cell can exaggerate.", "band_edges_eV": {"HSE06": {"Ge": {"valence": 0.0, "conduction": 0.45}, "Si": {"valence": -0.96, "conduction": 0.16}}, "HISS": {"Ge": {"valence": 0.0, "conduction": 0.66}, "Si": {"valence": -1.03, "conduction": 0.38}}, "TASK": {"Ge": {"valence": 0.0, "conduction": 0.56}, "Si": {"valence": -0.94, "conduction": 0.07}}, "r²SCAN": {"Ge": {"valence": 0.0, "conduction": 0.18}, "Si": {"valence": -0.9, "conduction": -0.15}}, "G₀W₀ from HSE06, in the bulk crystal, on HSE06's scale, with no like correction to the defect's levels": {"known_error": "G₀W₀'s edges aren't shown to be better than the hybrids'.", "Ge": {"valence": -0.54, "conduction": 0.08}, "Si": {"valence": -1.51, "conduction": -0.11}}}, "lowest held charges as the Fermi level rises through the gap of Ge": {"HSE06": ["−1"], "HISS": ["+1", "−1"], "TASK": ["−1"], "r²SCAN": ["−1"]}, "charge_transition_levels": [{"charges": "+1/0", "eV": {"HSE06": -0.03, "HISS": 0.17, "TASK": -0.18, "r²SCAN": -0.28}, "against Ge": {"under the valence edge": ["HSE06", "TASK", "r²SCAN"], "in the gap": ["HISS"]}, "in_HSE06": {"both_charges_can_be_the_lowest": false, "mass_weighted_distortion_angstrom_root_u": 0.8, "from the edges of Ge, eV": {"over_valence": -0.03, "under_conduction": 0.48}, "from the edges of Si, eV": {"over_valence": 0.93, "under_conduction": 0.19}, "at the fixed atoms of charge 0": {"vertical_level_eV": -0.08, "relaxation_energy_eV": 0.05}, "eV in a cell of twice the area": -0.02}}, {"charges": "+1/−1", "eV": {"HSE06": -0.19, "HISS": 0.03, "TASK": -0.26, "r²SCAN": -0.36}, "against Ge": {"under the valence edge": ["HSE06", "TASK", "r²SCAN"], "in the gap": ["HISS"]}, "in_HSE06": {"both_charges_can_be_the_lowest": true, "mass_weighted_distortion_angstrom_root_u": 5.0, "note": "The two charges differ in their bonds, so the distortion and any relaxation energy include that rebonding, which may have a barrier.", "from the edges of Ge, eV": {"over_valence": -0.19, "under_conduction": 0.64}, "from the edges of Si, eV": {"over_valence": 0.77, "under_conduction": 0.35}, "eV in a cell of twice the area": -0.19}}, {"charges": "0/−1", "eV": {"HSE06": -0.35, "HISS": -0.11, "TASK": -0.35, "r²SCAN": -0.43}, "against Ge": {"under the valence edge": ["HSE06", "HISS", "TASK", "r²SCAN"]}, "in_HSE06": {"both_charges_can_be_the_lowest": false, "mass_weighted_distortion_angstrom_root_u": 5.2, "note": "The two charges differ in their bonds, so the distortion and any relaxation energy include that rebonding, which may have a barrier.", "from the edges of Ge, eV": {"over_valence": -0.35, "under_conduction": 0.79}, "from the edges of Si, eV": {"over_valence": 0.61, "under_conduction": 0.51}, "eV in a cell of twice the area": -0.36}}], "U = E(q+1) + E(q−1) − 2E(q), in eV, by q": {"0": {"HSE06": -0.32, "HISS": -0.28, "TASK": -0.17, "r²SCAN": -0.15}}, "charge_states": [{"charge": "+1", "formation_energy_eV": {"HSE06": 1.84, "HISS": 1.71, "r²SCAN": 1.98}, "in_HSE06": {"net_spin_moment_mu_B": 0, "atoms": [{"atom": "H241", "bonds_angstrom": {"Si171": 1.584, "Si165": 1.585}, "bond_angles_degrees": [179.9], "iao_charge": -0.14}, {"atom": "Si165", "bonds_angstrom": {"H241": 1.585, "Si180": 2.334, "Si156": 2.334, "Si155": 2.335}, "bond_angles_degrees": [100.8, 100.8, 100.9, 116.5, 116.5, 116.6], "iao_charge": 0.23, "iao_charge_in_the_clean_stack": 0.0}, {"atom": "Si171", "bonds_angstrom": {"H241": 1.584, "Si169": 2.334, "Si188": 2.334, "Si181": 2.335}, "bond_angles_degrees": [100.8, 100.9, 100.9, 116.5, 116.5, 116.6], "iao_charge": 0.23, "iao_charge_in_the_clean_stack": 0.0}], "new_bonds_angstrom": {"Si165–H241": 1.58, "Si171–H241": 1.58}, "broken_bonds_angstrom": {"Si165–Si171": 3.17}, "largest_move_of_a_host_atom_angstrom": {"within 5 Å": 0.41, "beyond": 0.04}, "included_correction_for_periodic_images_eV": 0.05, "near_atoms_angstrom": {"H241": [0.0, 0.0, 0.0], "Si171": [-0.41, 1.23, 0.91], "Si165": [0.41, -1.23, -0.91], "Si169": [-0.94, 2.82, -0.71], "Si180": [0.94, -2.82, 0.71], "Si181": [1.57, 1.57, 2.1], "Si155": [-1.57, -1.57, -2.1], "Si188": [-2.2, 0.31, 2.1], "Si156": [2.2, -0.31, -2.1], "Si151": [0.93, 3.34, -2.04], "Si185": [-0.93, -3.35, 2.04], "Si148": [-2.12, 0.31, -3.41], "Si196": [2.12, -0.31, 3.41], "Si141": [1.52, 1.52, -3.41], "Si195": [-1.51, -1.52, 3.41], "Si159": [-2.75, 2.12, -2.04], "Si190": [2.75, -2.12, 2.04]}}, "change of HSE06's formation energy in a cell of twice the area, eV": 0.0}, {"charge": "0", "formation_energy_eV": {"HSE06": 1.81, "HISS": 1.88, "r²SCAN": 1.7}, "in_HSE06": {"net_spin_moment_mu_B": 1, "atoms": [{"atom": "H241", "bonds_angstrom": {"Si165": 1.624, "Si171": 1.627}, "bond_angles_degrees": [180.0], "iao_charge": -0.11}, {"atom": "Si165", "bonds_angstrom": {"H241": 1.624, "Si180": 2.318, "Si156": 2.318, "Si155": 2.319}, "bond_angles_degrees": [100.3, 100.3, 100.5, 116.7, 116.8, 117.0], "iao_charge": 0.07, "iao_charge_in_the_clean_stack": 0.0}, {"atom": "Si171", "bonds_angstrom": {"H241": 1.627, "Si188": 2.317, "Si169": 2.318, "Si181": 2.319}, "bond_angles_degrees": [100.1, 100.2, 100.4, 116.8, 116.8, 117.1], "iao_charge": 0.07, "iao_charge_in_the_clean_stack": 0.0}], "new_bonds_angstrom": {"Si165–H241": 1.62, "Si171–H241": 1.63}, "broken_bonds_angstrom": {"Si165–Si171": 3.25}, "largest_move_of_a_host_atom_angstrom": {"within 5 Å": 0.45, "beyond": 0.05}, "hirshfeld_spins": {"Si171": 0.17, "Si165": 0.17}, "hyperfine_couplings_MHz": [{"atom": "Si171", "isotope": "Si-29", "isotropic": -114.4, "principal_values": [-170.0, -86.7, -86.6]}, {"atom": "Si165", "isotope": "Si-29", "isotropic": -115.1, "principal_values": [-170.0, -87.7, -87.6]}, {"atom": "H241", "isotope": "H-1", "isotropic": -50.9, "principal_values": [-63.7, -63.7, -25.4]}, {"atom": "Si188", "isotope": "Si-29", "isotropic": 3.1, "principal_values": [2.4, 2.7, 4.3]}], "localised_orbitals": [{"eV": -0.06, "spin": "up", "filling": 1.0, "share_on_the_near_atoms": 0.53, "largest_shares": {"Si171": 0.14, "Si165": 0.14, "H241": 0.08}}], "included_correction_for_periodic_images_eV": 0.0, "near_atoms_angstrom": {"H241": [0.0, 0.0, 0.0], "Si165": [0.42, -1.26, -0.94], "Si171": [-0.42, 1.26, 0.94], "Si169": [-0.94, 2.83, -0.69], "Si180": [0.94, -2.83, 0.69], "Si181": [1.56, 1.58, 2.1], "Si155": [-1.55, -1.58, -2.11], "Si188": [-2.2, 0.34, 2.11], "Si156": [2.2, -0.34, -2.11], "Si151": [0.92, 3.33, -2.04], "Si185": [-0.92, -3.34, 2.04], "Si148": [-2.12, 0.3, -3.4], "Si196": [2.12, -0.3, 3.4], "Si141": [1.52, 1.51, -3.4], "Si195": [-1.52, -1.51, 3.4], "Si159": [-2.74, 2.12, -2.03], "Si190": [2.74, -2.12, 2.03]}}, "change of HSE06's formation energy in a cell of twice the area, eV": 0.01, "higher_forms_without_the_electronic_search": {"HSE06": [{"eV_higher": 0.16, "net_spin_moment_mu_B": 1, "new_bonds_angstrom": {"Si176–H241": 1.65}}], "r²SCAN": [{"eV_higher": 0.19, "net_spin_moment_mu_B": 1, "new_bonds_angstrom": {"Si171–H241": 1.64}}]}}, {"charge": "−1", "formation_energy_eV": {"HSE06": 1.46, "HISS": 1.77, "r²SCAN": 1.27}, "in_HSE06": {"net_spin_moment_mu_B": 0, "atoms": [{"atom": "H241", "bonds_angstrom": {"Si176": 1.716}, "iao_charge": -0.24}], "new_bonds_angstrom": {"Si176–H241": 1.72}, "largest_move_of_a_host_atom_angstrom": {"within 5 Å": 0.34, "beyond": 0.05}, "included_correction_for_periodic_images_eV": 0.04, "near_atoms_angstrom": {"Si165": [0.31, -0.9, -0.67], "Si171": [-0.29, 0.92, 0.69], "H241": [1.76, 1.6, -0.51], "Si155": [-1.51, -1.52, -2.02], "Si180": [0.91, -2.73, 0.68], "Si188": [-2.13, 0.31, 2.03], "Si156": [2.14, -0.29, -2.02], "Si169": [-0.9, 2.75, -0.67], "Si181": [1.49, 1.51, 2.1], "Si176": [3.09, 2.04, 0.48], "Si148": [-2.12, 0.31, -3.38], "Si159": [-2.73, 2.14, -2.02], "Si141": [1.53, 1.53, -3.38], "Si195": [-1.53, -1.52, 3.39], "Si151": [0.93, 3.35, -2.02], "Si190": [2.74, -2.13, 2.04], "Si185": [-0.91, -3.35, 2.04], "Si196": [2.13, -0.31, 3.42]}}, "change of HSE06's formation energy in a cell of twice the area, eV": 0.0}], "agreement_of_the_functionals": {"formation_energies_of_one_sign": "3 of 3"}, "run_times": ["r²SCAN relaxation in our DFT code (240 atoms): 79 s on 16 vCPUs (AMD EPYC).", "search of the defect's forms with the learned potential PET-MAD, 2 runs (241 atoms): 309 to 360 s each on 16 vCPUs (AMD EPYC).", "r²SCAN single point with a search for lower states in our DFT code (240 atoms): 116 s on 32 vCPUs (AMD EPYC).", "r²SCAN rough single points on the proposed forms in our DFT code, 4 runs (241 atoms): 105 to 258 s each on 16 vCPUs (AMD EPYC, AMD EPYC 9755).", "r²SCAN relaxation in our DFT code, 23 runs (241 atoms): 11 to 24 s each on one H100.", "relaxations with a learned potential, and not DFT, 6 runs (241 atoms): 3 to 7 s each on one shared H100.", "r²SCAN single point with a search for lower states in our DFT code, 3 runs (241 atoms): 14 to 17 s each on one H100.", "HSE06 relaxation in our DFT code (240 atoms): 18 s on one H200.", "HSE06 single point with a search for lower states in our DFT code (240 atoms): 51 s on one H200.", "HSE06 relaxation in our DFT code, 9 runs (241 to 481 atoms): 16 to 134 s each on one H100.", "HSE06 single point with a search for lower states in our DFT code, 4 runs (241 atoms): 51 to 61 s each on one H100.", "HISS single point with a search for lower states in our DFT code, 3 runs (241 atoms): 66 to 73 s each on one H100.", "HISS single point with a search for lower states in our DFT code (240 atoms): 83 s on one H200.", "TASK single point with a search for lower states in our DFT code, 3 runs (241 atoms): 14 to 18 s each on one H100.", "TASK single point with a search for lower states in our DFT code (240 atoms): 118 s on 32 vCPUs (AMD EPYC)."]}